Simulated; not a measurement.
{"formula": "HfFe6Ge6", "space_group": "P6/mmm", "property": "Raman spectrum", "method": {"name": "harmonic modes at Γ, from force constants by displacements in r²SCAN", "program": "The DFT code, with our own scripts for the modes and their symmetries", "known_error": "In our tests on 8 metals, half of 23 measured Raman lines were met within 2.1%, but three were 13 to 15% off."}, "notes": ["Only a few kinds of bond are examined in naming a mode's motion, so it may also stretch others.", "The lines' areas aren't calculated.", "Scattering by magnons is left out.", "The k-points can move a metal's low modes far: in our tests a denser mesh raised one by half in one metal, and made a large imaginary one real in another.", "The values leave out spin–orbit coupling.", "The remaining notes are on the crystal's structure and ground state.", "r²SCAN can give a metal moments that are too large, or that the real one lacks, and can choose the wrong order."], "caution": "Some of these results are doubtful; see the notes after them.", "values": {"lines_allowed_by_symmetry": 8, "strongest_line_cm-1": null, "strongest_line_percent_of_area": null, "strongest_line_efficiency_1e-9_per_cm_per_sr": null, "total_efficiency_1e-9_per_cm_per_sr": null, "lines": [{"frequency_cm-1": 117, "symmetry": "E1g", "kinetic_energy_and_motion": "Fe 56%, Ge 44%"}, {"frequency_cm-1": 133, "symmetry": "E2g", "kinetic_energy_and_motion": "Ge 84%, Fe 16%; stretches Ge–Ge"}, {"frequency_cm-1": 168, "symmetry": "E2g", "kinetic_energy_and_motion": "Ge 98%; stretches Ge–Ge"}, {"frequency_cm-1": 176, "symmetry": "E1g", "kinetic_energy_and_motion": "Fe 55%, Ge 45%; stretches Fe–Ge"}, {"frequency_cm-1": 210, "symmetry": "A1g", "kinetic_energy_and_motion": "Ge 92%; stretches Ge–Ge"}, {"frequency_cm-1": 236, "symmetry": "A1g", "kinetic_energy_and_motion": "Fe 92%; stretches Fe–Ge"}, {"frequency_cm-1": 253, "symmetry": "E1g", "kinetic_energy_and_motion": "Fe 89%; stretches Fe–Ge"}, {"frequency_cm-1": 286, "symmetry": "E2g", "kinetic_energy_and_motion": "Fe 82%, Ge 18%; stretches Fe–Ge"}], "optical_modes_by_where_symmetry_allows_them": {"Raman": "2A1g + 3E1g + 3E2g", "infrared": "4A2u + 5E1u", "neither Raman nor infrared": "3B1g + B1u + B2g + B2u + E2u"}}, "structure": {"cell": {"a": 5.058, "c": 8.106}, "sites": [["Hf", "1a", 0, 0, 0], ["Fe", "6i", 0.5, 0, 0.2499], ["Ge", "2c", "1/3", "2/3", 0], ["Ge", "2d", "1/3", "2/3", 0.5], ["Ge", "2e", 0, 0, 0.3379]], "relaxed_in": "r²SCAN", "starting_structure": "a measured one from the Crystallography Open Database"}, "ground_state": {"method": "r²SCAN", "program": "dft", "energy_above_hull_meV_per_atom": 0, "magnetic_order": "antiferromagnetic"}, "notes_on_the_results": {"notes": ["In r²SCAN the crystal has no gap, so any laser would be in resonance.", "A separate calculation of its harmonic spectrum, by frozen waves, found no imaginary mode at its own wavevectors."]}, "run_times": {"this_property": ["r²SCAN finite-difference Γ-point phonons with their ground state (13 atoms, 600 k-points, spin-polarised): 20 min on 16 vCPUs (AMD EPYC)."]}}